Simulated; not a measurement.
{"formula": "NiSi3P4", "space_group": "I-42m", "property": "lattice thermal conductivity", "of": {"temperature_K": 600}, "method": {"name": "the phonons' Boltzmann equation with three-phonon, four-phonon and isotope scattering, and wave-like tunnelling between branches, on forces from r²SCAN", "program": "The DFT code, phono3py 4.13 and FourPhonon 1.3, with our own scripts for the force constants", "known_error": "In our test of r²SCAN near 300 K on 44 crystals that are bonded in three dimensions, it lay typically 13% above single crystals' measured values and 50% above polycrystals', and one in ten was off by a factor of 2."}, "notes": ["The crystal is taken as perfectly ordered, and any mixing of its elements on one kind of site, as in a solid solution, would usually lower the conductivity, and greatly if their masses differ widely.", "The conductivity is a mean over directions, for the perfect lattice as it is at 0 K, whether or not that survives to this temperature.", "The force constants were fitted to the forces in 140 randomly displaced supercells, with Born charges found by perturbation theory with r²SCAN.", "The strongest bonds set the cubic forces' share, which says little of a loosely held atom.", "The carriers' medians are weighted by the heat that each mode carries, and that of the free path needn't be the product of the other two. These medians follow whichever modes still carry the heat, so more scattering can raise them.", "Branches are counted from the lowest at each wavevector.", "The phonons' mesh has 1,210 wavevectors, and a listed mode's share of the heat is that of all its equivalent wavevectors together. The modes nearest Γ also stand for the longer waves that the mesh misses, so their shares, and those of the lowest frequencies, depend on the mesh.", "Tunnelling between branches is in the conductivity, and is left out of the shares of the heat and of the medians.", "The grains' walls are taken to scatter every phonon. The values by axis within one grain have the bulk crystal's tunnelling.", "An element's sites are numbered in the order in which the structure lists them.", "Wavevectors q are in the reciprocal axes of the conventional cell."], "caution": "The crystal's structure or ground state is in some doubt; see the notes after the results.", "values": {"conductivity_W_per_m_K": 20, "conductivity_by_axis_W_per_m_K": {"a": 21, "b": 21, "c": 18}, "isotopically_pure_conductivity_W_per_m_K": 21, "conductivity_in_100_nm_grains_W_per_m_K": 10, "conductivity_by_axis_within_one_100_nm_grain_W_per_m_K": {"a": 11, "b": 11, "c": 8.5}, "frequency_below_which_heat_is_carried_in_100_nm_grains_cm-1": {"50%": 116, "90%": 225}, "percent_of_heat_by_the_lowest_three_branches_in_100_nm_grains": 66, "lattice_thermal_diffusivity_mm2_per_s": 9.0, "isochoric_heat_capacity_MJ_per_m3_K": 2.26, "heat_carriers": {"median_free_path_nm": 95, "median_speed_km_per_s": 4.0, "median_lifetime_ps": 20, "percent_of_heat_capacity_that_carries_half_the_heat": 0.86}, "frequency_below_which_heat_is_carried_cm-1": {"50%": 83, "90%": 189}, "percent_of_heat_by_frequency_cm-1": {"0 to 50": 29, "50 to 75": 18, "75 to 100": 12, "100 to 125": 18, "125 to 150": 6, "150 to 175": 4, "175 to 200": 4, "200 to 225": 3, "225 to 250": 2, "over 250": 3}, "percent_of_heat_by_branch": {"1": 34, "2": 25, "3": 22, "4": 1, "5": 3, "6": 2, "7 to 24": 12}, "modes_that_carry_the_most_heat": [{"branch": 3, "at": "q = (1/11, 0, 0)", "equivalent_wavevectors": 4, "frequency_cm-1": 44, "speed_km_per_s": 7.4, "lifetime_ps": 120, "percent_of_heat": 6.0}, {"branch": 1, "at": "q = (1/11, 0, 1/5)", "equivalent_wavevectors": 8, "frequency_cm-1": 33, "speed_km_per_s": 3.8, "lifetime_ps": 230, "percent_of_heat": 5.2}, {"branch": 3, "at": "q = (0, 0, 1/5)", "equivalent_wavevectors": 2, "frequency_cm-1": 47, "speed_km_per_s": 7.3, "lifetime_ps": 110, "percent_of_heat": 2.8}, {"branch": 2, "at": "q = (1/11, 0, 1/5)", "equivalent_wavevectors": 8, "frequency_cm-1": 44, "speed_km_per_s": 5.0, "lifetime_ps": 62, "percent_of_heat": 2.5}, {"branch": 3, "at": "q = (1/11, 0, 1/5)", "equivalent_wavevectors": 8, "frequency_cm-1": 70, "speed_km_per_s": 7.6, "lifetime_ps": 26, "percent_of_heat": 2.4}, {"branch": 2, "at": "q = (1/11, 1/11, 1/5)", "equivalent_wavevectors": 8, "frequency_cm-1": 44, "speed_km_per_s": 4.0, "lifetime_ps": 94, "percent_of_heat": 2.1}, {"branch": 1, "at": "q = (1/11, 1/11, 0)", "equivalent_wavevectors": 4, "frequency_cm-1": 32, "speed_km_per_s": 3.8, "lifetime_ps": 180, "percent_of_heat": 2.0}, {"branch": 1, "at": "q = (2/11, 1/11, 1/5)", "equivalent_wavevectors": 16, "frequency_cm-1": 60, "speed_km_per_s": 4.2, "lifetime_ps": 48, "percent_of_heat": 2.0}], "heat_capacity_weighted_anharmonic_linewidth_percent_of_frequency": 0.98, "cubic_forces_at_classical_thermal_displacements_percent_of_harmonic": 22, "four_phonon_percent_of_heat_carrying_phonons_scattering": 10, "tunnelling_percent_of_conductivity": 1}, "structure": {"cell": {"a": 5.17, "c": 10.368}, "sites": [["Ni", "2a", 0, 0, 0], ["Si", "2b", 0, 0, 0.5], ["Si", "4d", 0, 0.5, 0.25], ["P", "8i", 0.2412, 0.2412, 0.1186]], "relaxed_in": "r²SCAN", "starting_structure": "a measured one from the Crystallography Open Database"}, "ground_state": {"method": "r²SCAN", "program": "dft", "energy_above_hull_meV_per_atom": 0, "magnetic_order": "none"}, "notes_on_the_results": {"notes": ["The conductivity would be 11% higher without four-phonon scattering, and 1% lower in the relaxation-time approximation.", "Our own correction for the longest sound waves, which phono3py's mesh samples poorly, gives 13% of the conductivity.", "By the fitted force constants, the lowest optical mode at Γ is 149 cm⁻¹, moving the atoms mostly perpendicular to c, with 40% of its kinetic energy on P, 32% on Ni and 28% on Si (27% on Si2); and the lowest mode of the waves that double the cell, at q = (1/2, 1/2, 0), is 105 cm⁻¹, moving the atoms mostly perpendicular to c, with 49% of its kinetic energy on Ni, 38% on P and 13% on Si (12% on Si1).", "A separate calculation of its harmonic spectrum, by frozen waves, found no imaginary mode at its own wavevectors.", "The remaining notes are on the crystal's structure and ground state.", "In r²SCAN, a gap as narrow as this crystal's is often half the real one, or less."]}, "run_times": {"this_property": ["Drawing of randomly displaced supercells: 2 s on 4 vCPUs (AMD EPYC).", "r²SCAN single point, 144 runs: from 8 s (24 atoms, 45 k-points) to 35 s (40 atoms, 72 k-points) on 16 vCPUs (AMD EPYC), summing to 41 min.", "r²SCAN DFPT permittivity and Born charges with their ground state (8 atoms, 245 k-points, 1,176-point k-mesh for the density and further k-points of its own for the field's response): 40 s on 16 vCPUs (AMD EPYC).", "phono3py and FourPhonon, phonon Boltzmann transport with three-phonon scattering and randomly sampled four-phonon processes, after a fit of force constants to given forces (8 atoms, 1,210 three-phonon q-points): 2.8 min on 16 vCPUs (AMD EPYC).", "Together these used 12 vCPU-hours."]}}